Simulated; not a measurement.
{"formula": "TiCo2Zn", "space_group": "Fm-3m", "property": "optical response and colour of a metal", "method": {"name": "r²SCAN", "program": "dft", "known_error": "In our tests on 21 metals, its reflectance near 633 nm missed the measured one by 4 percentage points in the median, but by 19 to 28 in copper, TiN and AuAl₂, and in an earlier test by 38 in VN."}, "notes": ["The spectrum is that of independent particles, without local fields or spin–orbit coupling. The free electrons' damping isn't calculated, but taken as 0.1 eV. The transitions between bands are smeared by 0.1 eV, and their lifetimes, which would smooth peaks and dips, are left out.", "A reflectance is a flat surface's at normal incidence, and the colour is that of its mirror reflection in daylight. They and ε are means over polarisations. The film is free-standing and has that mean ε, and the sunlight is AM1.5G. The sphere is far smaller than the wavelength, and a value for a range is a mean over photon energy. The dip is the lowest clear local minimum from 390 to 750 nm, and its place is only rough.", "These are the figures of the magnetic order that is given, and can change much with that order. The plasma energy and colour can be far off if the moments are false. Its magnetic order, with its orbitals, has less symmetry than the structure, and so adds to any difference between polarisations. Domains, or warmth, would average that part out.", "The lowest plasmon is taken as the first energy at which ε₁ rises through zero with an ε₂ under 2, or under 5 if that zero is sharp. The strongest peak of energy loss can lie far higher. Over 8 eV ε₁ often grazes zero, so the plasmon can be many eV wide, and another zero could have counted. Its energy hasn't been tested against measurement.", "The remaining notes are on the crystal's structure and ground state.", "r²SCAN can give a metal moments that are too large, or that the real one lacks, and can choose the wrong order."], "caution": "The crystal's structure or ground state is in some doubt; see the notes after the results.", "values": {"unscreened_plasma_energy_of_free_electrons_eV": 3.57, "polarisation_of_plasmon_and_onset": "in the direction in which the crystal conducts best", "lowest_plasmon_eV": 15.53, "interband_onset_eV": null, "reflectance_percent": {"450 nm": 54, "550 nm": 50, "633 nm": 51, "650 nm": 51}, "permittivity_at_633_nm": {"ε1": 7.4, "ε2": 22}, "dip_in_reflectance": {"wavelength_nm": 560, "reflectance_percent": 50}, "interband_ε2": {"0.5 eV": 47, "0.75 eV": 28, "1 eV": 28, "1.25 eV": 25, "1.5 eV": 26, "2 eV": 21, "3 eV": 24, "5 eV": 6.9}, "colour_CIELAB": {"L*": 77, "a*": 0, "b*": -3, "C*": 3}, "sunlight_absorbed_by_an_opaque_piece_percent": 44, "daylight_through_a_10_nm_film_percent": 19, "width_of_hyperbolic_range_eV": null, "absorption_of_a_small_sphere_in_water_um2_per_um3": {"400 to 700 nm": 9.4, "700 to 1350 nm": 4.8}, "mean_interband_ε2_from_800_to_2500_nm": 28}, "structure": {"cell": {"a": 5.803}, "sites": [["Ti", "4a", 0, 0, 0], ["Co", "8c", 0.25, 0.25, 0.25], ["Zn", "4b", 0.5, 0.5, 0.5]], "relaxed_in": "r²SCAN", "starting_structure": "a calculated one from the Open Quantum Materials Database"}, "ground_state": {"method": "r²SCAN", "program": "dft", "energy_above_hull_meV_per_atom": 0, "magnetic_order": "antiferromagnetic"}, "notes_on_the_results": {"notes": ["The free electrons' plasma energy is 3.57 eV (4.1 at 16° from a, 4.1 at 16° from b and 2.0 along c). The plasmon is given for light polarised in the direction in which the crystal conducts best. That polarisation's ε₁ first rises through zero at 1.35 eV, but with an ε₂ of 21 that is too damped to count as a plasmon. The lowest zero that is sharp, or has little loss, is the plasmon at 15.53 eV.", "Up to 8 eV, the mean ε₂ of the transitions between bands has a local peak of 26 at 3.3 eV. For light polarised in the direction in which the crystal conducts best, the ε₂ of the transitions between bands is already over 1 at 0.3 eV, the lowest energy that is looked at, so no onset is given. A clear window, in which it stays under 1 just above the plasmon, is looked for only where the plasmon lies under 5 eV.", "At 633 nm, depending on the polarisation, the reflectance runs from 48 to 56%, a contrast of 8 points.", "The absorption of a small sphere of it in water has no strong, clear peak between 0.5 and 5 eV, but rises to 76 μm² per μm³ by 5 eV. The sphere's plasmon needs ε₁ near −3.5 and a small ε₂.", "From 0.40 eV to 1.35 eV, ε₁ is negative for one polarisation and positive for another, and that is the widest of several such stretches. But to count as hyperbolic it has to be larger in size than ε₂ in both, and no such range is 0.05 eV wide. Within that stretch it comes nearest at 0.56 eV, where ε is −48 + 56i along a and 20 + 21i along c.", "The order of its spins splits polarisations that the structure makes alike, so its contrast between polarisations and any hyperbolic range may owe something to that order, and aren't given as values.", "The remaining notes are on the crystal's structure and ground state.", "In its magnetic order, a distortion strains the crystal by up to 1.9%, which is averaged out in the structure that is given."]}, "run_times": {"this_property": ["r²SCAN single point with independent-particle optics (8 atoms, 864 k-points, 122 bands, k·p interpolation between the k-points, spin-polarised): 3.5 min on 4 vCPUs (AMD EPYC)."]}}